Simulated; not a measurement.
{"formula": "Ru2TiSi", "space_group": "Fm-3m", "property": "relaxed structure and ground state", "method": {"name": "PBE+D3", "program": "dft", "in_general": "The crystal is relaxed with density functional theory in a plane-wave PAW code, using PBE+D3, with spin. That is PBE, a GGA functional, with the D3(BJ) correction for dispersion forces. DFT starts from a learned potential's guess (PET-MAD or PET-OMat) where that lies near the starting structure, and from the starting structure too where the guess goes far. A few collinear magnetic orders are tried wherever a moment survives, and the relaxation keeps the starting symmetry unless such an order lowers it. All this is at 0 K, for perfectly ordered crystals, without zero-point energy, spin–orbit coupling or a Hubbard U."}, "structure": {"cell": {"a": 5.935}, "sites": [["Ru", "8c", 0.25, 0.25, 0.25], ["Ti", "4a", 0, 0, 0], ["Si", "4b", 0.5, 0.5, 0.5]], "relaxed_in": "PBE+D3", "starting_structure": "a calculated one from the Materials Cloud three-dimensional crystals database, as copied in the data set Massive Atomic Diversity", "before_relaxation": {"space_group": "Fm-3m", "cell": {"a": 5.933}, "sites": [["Ru", "8c", 0.25, 0.25, 0.25], ["Ti", "4a", 0, 0, 0], ["Si", "4b", 0.5, 0.5, 0.5]]}}, "values": {"volume_Å3_per_atom": 13.07, "density_g_per_cm3": 8.83, "formation_energy_eV_per_atom": -0.948, "band_gap_eV": 0.0, "magnetic_order": "none"}, "notes_on_the_results": {"notes": ["Relaxed Ru₂TiSi: space group Fm-3m, 4 atoms in the primitive cell, 13.07 Å³ per atom, 8.83 g/cm³", "Neighbours: Ru has 4 Si at 2.57 Å, 4 Ti at 2.57 Å and 6 Ru at 2.97 Å. Ti has 8 Ru at 2.57 Å and 6 Si at 2.97 Å. Si has 8 Ru at 2.57 Å and 6 Ti at 2.97 Å.", "Formation energy: −0.948 eV per atom, from hcp Ru (space group P6_3/mmc), ω-Ti (space group P6/mmm; PBE+D3 puts this form 15 meV per atom lower than hcp Ti) and Si (space group Fd-3m).", "Magnetism: no moments. No lower state came from starting with parallel spins.", "Band gap (PBE+D3): none, as the valence and conduction bands overlap, by at least 0.13 eV. The density of states at the Fermi level, averaged over about 0.1 eV, is 0.03 per eV per atom."]}, "run_times": {"this_calculation": ["The learned potential PET-MAD, first guess at the structure, which DFT may not use (4 atoms): 12 s on 4 vCPUs (Intel Xeon).", "PBE+D3 single point, 4 runs (4 atoms): from 2 s (6×6×6 k-mesh, spin-polarised) to 3 s (9×9×9 k-mesh, spin-polarised, light settings) on 4 vCPUs (AMD EPYC), summing to 10 s.", "PBE+D3 relaxation, 2 runs (4 atoms, 4 steps): 3 s (9×9×9 k-mesh) and 5 s (16×16×16 k-mesh) on 4 vCPUs (AMD EPYC).", "PBE+D3 single point with band energies, 3 runs (4 atoms, 1,024 k-points): from 3 s (bands at 5 k-points) to 5 s (bands at 413 k-points) on 4 vCPUs (AMD EPYC), summing to 12 s.", "s-dftd3, D3 dispersion energies at several volumes (4 atoms): 1 s on 4 vCPUs (AMD EPYC).", "Together these used 2.9 vCPU-minutes."]}}